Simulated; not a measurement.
{"formula": "MoSe2", "space_group": "R3m", "property": "point defect", "of": {"defect": "Se vacancy", "site": ["Se", "3a", 0, 0, 0.4178]}, "method": {"name": "r²SCAN+rVV10 supercell at one k-point, searched from several starting structures in PBEsol, corrected for its size, and set against HSE06's band edges", "program": "VASP 6.6.1, with our DFT code for the band edges and the permittivity, and pydefect 0.10.1 for the correction", "known_error": "Seven anion vacancies' levels were 0.6 eV from measured ones on average; formation energies were 0.5 eV off for Schottky and Frenkel pairs, nearly all in halides, and a like calculation of neutral oxygen vacancies was 0.8 eV off."}, "notes": ["Charges from +2 to −2 were calculated, in a supercell of 48 atoms whose images lie 10.1 Å apart. There, at one mean-value k-point, away from Γ, VASP relaxed eleven defect structures with PBEsol, and then, with r²SCAN+rVV10, the best at each charge that the defect held. A relaxation stops, often at its first step in the second functional, once it is predicted to gain under 4 meV more in the first or 8 meV in the second, and that gain is counted. One that runs out of steps may have up to 50 meV left. The size correction (after Kumagai and Oba) uses a static permittivity of 6.9 to 16.4 by axis. Of two sites it is on the one that is lowest at a charge of +2, by 0.03 eV in PBEsol. Its other charges were started only there, and on another site its levels may differ."], "caution": "Some of these results are doubtful; see the notes after them.", "structure": {"cell": {"a": 3.308, "c": 19.602}, "sites": [["Mo", "3a", 0, 0, 0], ["Se", "3a", 0, 0, 0.2489], ["Se", "3a", 0, 0, 0.4178]], "relaxed_in": "r²SCAN+rVV10", "starting_structure": "a calculated one from the Open Quantum Materials Database"}, "values": {"host_band_gap_eV": 1.41, "stable_charges": [0, -1, -2], "transition_levels": [{"charges": "0/-1", "above_valence_band_eV": 0.86, "below_conduction_band_eV": 0.55}, {"charges": "-1/-2", "above_valence_band_eV": 1.29, "below_conduction_band_eV": 0.12}], "formation_energy_with_fermi_level_at_valence_band_top_eV": {"+1": 2.31, "0": 1.85, "-1": 2.71, "-2": 3.99}, "formation_energy_with_fermi_level_in_mid_gap_eV": 1.85, "growth_for_these_energies": {"favours_the_defect": "most", "chemical_potentials_from_elements_at_0_K_eV": {"Se": -1.13}, "in_equilibrium_with": ["elemental Mo"]}, "opposite_growth": {"chemical_potentials_from_elements_at_0_K_eV": {"Se": 0.0}, "in_equilibrium_with": ["elemental Se"], "adds_to_formation_energy_eV": 1.13}, "unpaired_electrons": {"0": 0, "-1": 1, "-2": 2}, "capture_of_a_carrier": {"charge_before": -1, "captures": "hole", "zero_phonon_line_eV": 0.86, "relaxation_energy_eV": 0.08, "mean_phonon_energy_meV": 22, "huang_rhys_factor": 3.9, "classical_barrier_to_nonradiative_capture_eV": 1.77, "emission_peak_if_radiative_eV": 0.77, "emission_width_at_300_K_eV": 0.16}}, "ground_state": {"method": "r²SCAN+rVV10", "program": "our DFT code", "energy_above_hull_meV_per_atom": 0, "magnetic_order": "none"}, "notes_on_the_results": {"notes": ["Aligned by the mean electrostatic potential, HSE06's valence-band top lies 0.22 eV below r²SCAN+rVV10's, and its conduction-band bottom 0.20 eV above r²SCAN+rVV10's, whose gap is 0.99 eV with the supercell's settings. Unless it is said below, a deep level stays put while those edges move, so its depth changes by that edge's shift.", "No positive state was found to be stable in the gap (though the crossing (+1/0) lies only 0.46 eV inside the valence band).", "At a charge of 0, its 3 nearest Mo (at first 2.53 Å away) move by under 0.05 Å on average. At a charge of −1, with one unpaired electron and 71% of the atoms' spin on two Mo, its 3 nearest Mo (at first 2.53 Å away) move by under 0.05 Å on average. At a charge of −2, with two unpaired electrons and 79% of the atoms' spin on three Mo, its 3 nearest Mo (at first 2.53 Å away) move about 0.05 Å outwards.", "At a charge of −1 the defect can capture a hole from the valence-band top, which frees 0.86 eV. The atoms then move, by 1.6 amu^½ Å in mass-weighted distance, and give 0.08 eV to phonons, so the emission peaks at 0.77 eV. By the forces that set off that motion, the phonons' mean energy is 22 meV, and so the Huang–Rhys factor is 3.9. That makes the band 0.10 eV wide at half its height in the cold, and 0.16 eV at 300 K. The two states' parabolas cross 1.8 eV up, which is the classical barrier to capture without light. Any error in HSE06's gap passes into these energies. Stiff modes rule the phonons' mean energy, so the Huang–Rhys factor is a lower bound. In our tests in GaN, this method's emission peaks were 0.15 to 0.9 eV too low.", "That near the conduction-band bottom, and at so high a charge, (−1/−2) may not lie in the gap at all, given the error of the correction for the cell's size.", "At a charge of +1, where it isn't stable, the last carriers may be the band's own, which only so small a cell holds near the defect. The level (−1/−2) lies inside r²SCAN's own conduction band, and would leave the gap if it moved with that edge to HSE06's. Each charge's spin was chosen in PBEsol, at a k-point that splits degenerate levels, so a higher one may be the true one.", "The remaining notes are on the crystal's structure and ground state.", "At its size, the gap in r²SCAN+rVV10 is typically 20 to 40% too narrow, by our tests, and can be under half the real one."]}, "run_times": {"this_property": ["Our DFT code, r²SCAN single point, 2 runs (3 atoms): 2 s (196 k-points) and 3 s (722 k-points) on 4 vCPUs (AMD EPYC).", "Our DFT code, r²SCAN single point with band energies, 4 runs (3 atoms): from 3 s (196 k-points, bands at 19 k-points) to 4 s (432 k-points, bands at 4 k-points) on 4 vCPUs (AMD EPYC), summing to 14 s.", "Our DFT code, HSE06 single point with band energies (3 atoms, 256 k-points, bands at 4 k-points): 20 s on 16 vCPUs (AMD EPYC).", "Our DFT code, r²SCAN DFPT Γ-point phonons, permittivity and Born charges with their ground state (3 atoms, 256 k-points, 256-point k-mesh for the density and further k-points of its own for the field's response): 13 s on 4 vCPUs (AMD EPYC).", "pydefect, finite-size charge corrections, 13 runs: 2 s each on 4 vCPUs (Intel Xeon), summing to 26 s.", "Its runs, timed or not, include those on the perfect crystal, and any on an element, but not those behind its hull of competing phases."]}}